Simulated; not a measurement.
{"formula": "Li2CdCl4", "space_group": "Imma", "property": "refractive index and optical absorption", "method": {"name": "r²SCAN by independent particles, moved to HSE06's gap, without excitons, local fields, phonons or spin–orbit coupling", "program": "dft", "known_error": "In our tests on 54 crystals with direct gaps over 1.2 eV, it missed the refractive index measured below the gap by 3% on average, while Abbe numbers were about a quarter too high, and absorption near the edge was often only half the measured."}, "notes": ["The onsets rest on HSE06's gap, which is too narrow in such halides, and leave out excitons, which lower a real edge and so take back part of that error. In our tests on five, that gap lay from 1.5 eV under the measured edge of absorption to 0.3 above it.", "The remaining notes are on the crystal's structure and ground state.", "The gap of a halide in r²SCAN is typically 25 to 35% too narrow, by our tests."], "caution": "The crystal's structure or ground state is in some doubt; see the notes after the results.", "values": {"refractive_index_at_long_wavelengths": 1.73, "electronic_permittivity": 3.0, "refractive_index_at_589_nm": 1.76, "refractive_index_at_589_nm_by_polarisation": {"along a": 1.75, "along b": 1.76, "along c": 1.76}, "birefringence_at_long_wavelengths": 0.016, "birefringence_at_589_nm": 0.018, "abbe_number": 43, "onset_of_direct_absorption_at_1_per_μm_eV": 5.51, "onset_above_band_gap_eV": 0.36, "onset_of_direct_absorption_at_10_per_μm_eV": 6.38, "direct_absorption_at_589_nm_per_μm": 0, "efficiency_of_an_ideal_solar_cell_0.5_μm_thick_by_direct_absorption_percent": 0.0}, "structure": {"cell": {"a": 7.448, "b": 7.665, "c": 10.566}, "sites": [["Li", "4c", 0.25, 0.25, 0.25], ["Li", "4e", 0, 0.25, 0.6407], ["Cd", "4a", 0, 0, 0], ["Cl", "8h", 0, 0.0173, 0.2448], ["Cl", "8i", 0.2467, 0.25, 0.0036]], "relaxed_in": "r²SCAN", "starting_structure": "a calculated one from the Materials Project"}, "ground_state": {"method": "r²SCAN", "program": "dft", "energy_above_hull_meV_per_atom": 0, "magnetic_order": "none"}, "notes_on_the_results": {"notes": ["Every transition is moved up by 0.75 eV, which makes the least direct gap 5.14 eV, as in HSE06. That is also its band gap.", "The transition across r²SCAN's least direct gap, at Γ, is forbidden or nearly so: its Kane energy 2|p|²/m is under 0.01 eV. The first transition at that point whose mean Kane energy is 1 eV or more lies 0.25 eV higher.", "Direct absorption that is under 1 per μm, but can still matter in a thick piece, begins at the least direct gap of 5.14 eV.", "Some polarisation reaches 1 per μm at 5.41 eV, and at 5.62 eV all of them do, a spread of 0.21 eV. By axis, it is first reached at 5.41 eV along a, 5.62 eV along b and 5.60 eV along c.", "Up to 12 eV, the mean ε₂, smoothed by 0.1 eV, has peaks of 2.2 at 7.3 eV and 4.2 at 9.0 eV.", "The remaining notes are on the crystal's structure and ground state.", "Learned potentials relaxed some other structures of this formula and put them higher, and DFT didn't calculate them, so one may still be lower."]}, "run_times": {"this_property": ["HSE06 single point with band energies (14 atoms, 16 k-points, bands at 3 k-points): 19 s on 16 vCPUs (Intel Xeon).", "r²SCAN single point with independent-particle optics (14 atoms, 72 k-points, 36-point k-mesh for the optics, 112 bands, k·p interpolation between the k-points): 99 s on 4 vCPUs (Intel Xeon).", "r²SCAN single point with independent-particle optics (14 atoms, 72 k-points, 1 k-point for the optics, 30 empty bands): 22 s on 4 vCPUs (Intel Xeon).", "Together these used 13 vCPU-minutes."]}}